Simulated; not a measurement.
{"formula": "Ba4Ga4SnSe12", "space_group": "P-42_1c", "property": "relaxed structure and ground state", "method": {"name": "PBEsol", "program": "VASP 6.6.1", "in_general": "The crystal is relaxed with density functional theory in VASP, a plane-wave PAW code, using PBEsol, a GGA functional, with spin. DFT starts from a learned potential's guess (PET-MAD or PET-OMat) where that lies near the starting structure, and from the starting structure too where the guess goes far. A few collinear magnetic orders are tried wherever a moment survives, and the relaxation keeps the starting symmetry unless such an order lowers it. All this is at 0 K, for perfectly ordered crystals, without zero-point energy, spin–orbit coupling, a Hubbard U or long-range dispersion forces. VASP gives the energies, forces and stresses, and our own optimiser moves the atoms and the cell, with the stress corrected for the finite cutoff."}, "structure": {"cell": {"a": 13.631, "c": 6.411}, "sites": [["Ba", "8e", 0.0194, 0.307, 0.454], ["Ga", "8e", 0.1425, 0.7556, 0.9495], ["Sn", "2a", 0, 0, 0], ["Se", "8e", 0.0128, 0.6403, 0.9563], ["Se", "8e", 0.0923, 0.894, 0.7362], ["Se", "8e", 0.1936, 0.795, 0.3006]], "relaxed_in": "PBEsol", "starting_structure": "a measured one from the Crystallography Open Database", "before_relaxation": {"space_group": "P-42_1c", "cell": {"a": 13.607, "c": 6.509}, "sites": [["Ba", "8e", 0.0213, 0.3015, 0.4539], ["Ga", "8e", 0.1412, 0.7594, 0.9468], ["Sn", "2a", 0, 0, 0], ["Se", "8e", 0.0125, 0.6402, 0.9571], ["Se", "8e", 0.0877, 0.899, 0.7508], ["Se", "8e", 0.1962, 0.793, 0.2931]]}}, "values": {"volume_Å3_per_atom": 28.36, "density_g_per_cm3": 5.28, "formation_energy_eV_per_atom": -1.174, "band_gap_eV": 1.35, "least_direct_gap_eV": 1.35, "magnetic_order": "none"}, "measured": ["Measured at 153 K: a = 13.607 Å and c = 6.509 Å (Yin et al., Dalton Transactions, 2014; COD 7033349). The relaxed volume is 1.2% smaller. In the measured cell, the relaxed fractional coordinates put every atom within 0.14 Å of its measured place. One Sn atom's 4 nearest Se in the measured crystal lie at a mean of 2.44 Å, and in the relaxed one the same atoms lie at a mean of 2.56 Å. Either the calculation or the measurement may be at fault, since published coordinates are often much less sure than the cell."], "notes_on_the_results": {"notes": ["Relaxed Ba₄Ga₄SnSe₁₂: space group P-42_1c, 42 atoms in the primitive cell, 28.36 Å³ per atom, 5.28 g/cm³", "Neighbours: Ba has 8 Se at 3.25 to 3.62 Å [1 more Se at 4.24 Å]. Ga has 4 Se at 2.37 to 2.44 Å [GaSe₄ tetrahedron, angles 101 to 116°]. Sn has 4 Se at 2.56 Å [SnSe₄ tetrahedron, angles 97 to 116°]. Se1 has 1 Ga at 2.37 Å and 4 Ba at 3.25 to 3.33 Å. Se2 has 1 Ga at 2.43 Å, 1 Sn at 2.56 Å (Ga–Se–Sn 102°) and 2 Ba at 3.38 and 3.62 Å. Se3 has 2 Ga at 2.42 and 2.44 Å (106° apart) and 2 Ba at 3.36 and 3.37 Å. The shortest Ba–Ga distance is 3.81 Å, Ga–Sn 3.87 Å and Ga–Ga 3.88 Å.", "Formation energy: −1.174 eV per atom, from bcc Ba (space group Im-3m), α-Ga (space group Cmce), white Sn (space group I4_1/amd; PBEsol puts this form 30 meV per atom lower than grey Sn) and trigonal Se (space group P3_121).", "Magnetism: no moments survive from a start with parallel spins.", "Band gap (PBEsol): 1.35 eV, direct, at Γ."]}, "run_times": {"this_calculation": ["The learned potential PET-MAD, first guess at the structure, which DFT may not use (42 atoms): 18 s on 4 vCPUs (AMD EPYC).", "VASP, PBEsol single point, 2 runs (42 atoms): 5.3 min (4 k-points, spin-polarised, light settings) and 6.4 min (24 k-points) on 32 vCPUs (AMD EPYC).", "The learned potential PET-OMat, finite-difference Hessian to precondition DFT's relaxation (42 atoms): 11 s on 4 vCPUs (Intel Xeon).", "VASP, PBEsol relaxation (42 atoms, 4 k-points, 4 steps): 12 min on 32 vCPUs (AMD EPYC).", "VASP, PBEsol single point with band energies (42 atoms, 8 k-points, bands at 51 k-points): 31 min on 32 vCPUs (AMD EPYC).", "Together these used 29 vCPU-hours."]}}